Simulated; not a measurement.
{"formula": "C5H9N2O4P", "space_group": "P2_1", "property": "Bader charges", "method": {"name": "r²SCAN+rVV10, with Bader's analysis of the density", "program": "our DFT code", "known_error": "In our tests on over 100 crystals, our DFT code's and VASP's mean charges of an element differed by 0.01 e in the median, and by about 0.3 e at most, in perchlorates, where our DFT code's match a calculation with all the electrons."}, "notes": ["Sites are numbered by element in the order of the structure's list, and are given only where an element's atoms differ by 0.05 e or more.", "A Bader charge is not an oxidation state: in a salt it's usually smaller, and in an alloy it also counts how the atoms share the space.", "Our own script averages the atoms' charges, and gives any maximum of the density on a bond between two like atoms of a non-metal or metalloid to those atoms.", "The remaining notes are on the crystal's structure and ground state.", "In a crystal of molecules, the gap in r²SCAN+rVV10 was typically 35 to 45% narrower than by G₀W₀ in our tests."], "structure": {"cell": {"a": 8.894, "b": 4.492, "c": 9.942, "beta": 101.01}, "sites": [["C", "2a", 0.1254, 0, 0.3743], ["C", "2a", 0.1636, 0.0733, 0.2468], ["C", "2a", 0.2055, 0.1266, 0.492], ["C", "2a", 0.324, 0.3318, 0.4872], ["C", "2a", 0.3574, 0.3981, 0.3621], ["H", "2a", 0.0029, 0.8186, 0.1274], ["H", "2a", 0.0339, 0.842, 0.3754], ["H", "2a", 0.1334, -0.0033, 0.0399], ["H", "2a", 0.1788, 0.0643, 0.5901], ["H", "2a", 0.2155, 0.8378, 0.8119], ["H", "2a", 0.3032, 0.3422, 0.1527], ["H", "2a", 0.3851, 0.4379, 0.5791], ["H", "2a", 0.4456, 0.5525, 0.346], ["H", "2a", 0.4755, 0.6813, 0.1051], ["P", "2a", 0.2987, 0.39, 0.8767], ["O", "2a", 0.1836, 0.136, 0.8682], ["O", "2a", 0.2305, 0.6343, 0.7704], ["O", "2a", 0.3407, 0.5158, 0.0203], ["O", "2a", 0.4453, 0.2848, 0.8232], ["N", "2a", 0.0939, 0.9573, 0.128], ["N", "2a", 0.2785, 0.2711, 0.2468]], "relaxed_in": "r²SCAN+rVV10", "starting_structure": "a measured one from the Crystallography Open Database"}, "values": {"mean_charges_e": {"C": 0.31, "H": 0.37, "P": 3.88, "O": -1.52, "N": -1.36}, "charges_of_unlike_sites_e": {"C1": 0.01, "C2": 1.12, "C3": -0.02, "C4": 0.02, "C5": 0.43, "H1": 0.51, "H2": 0.09, "H3": 0.5, "H4": 0.1, "H5": 0.67, "H6": 0.55, "H7": 0.11, "H8": 0.14, "H9": 0.67, "O1": -1.54, "O2": -1.49, "O3": -1.54, "O4": -1.49}, "mean_basin_volumes_Å3": {"C": 10.7, "H": 3.8, "P": 2.9, "O": 17.9, "N": 15.9}}, "ground_state": {"method": "r²SCAN+rVV10", "program": "our DFT code", "energy_above_hull_meV_per_atom": 138, "magnetic_order": "none"}, "run_times": {"this_property": ["Our DFT code, r²SCAN+rVV10 single point with Bader charges (42 atoms, 100 k-points): 28 s on 16 vCPUs (AMD EPYC)."]}}